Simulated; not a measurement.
{"formula": "Hf5Au3", "space_group": "P4/mmm", "property": "magnetic ground state among collinear orders", "method": {"name": "r²SCAN", "program": "dft", "known_error": "On metals with no moment on V to Ni or in an f shell in our tests, it told rightly whether a magnet has a net moment or is an antiferromagnet in 4 of 7, gave moments to 7 of 18 that have no magnetic order, and made weak magnets' moments several times too large. Its competing phases and elements may have used any of our builds. Put on one zero, their energies agreed within 0.13 meV per atom in nine of ten, but about one magnetic run in fifty ended in another state."}, "notes": ["The moments are spins alone, and a site's is that within a sphere whose radius is about 0.4 of its atom's shortest bond.", "A label such as Hf1 counts that element's sites, in the structure's order.", "The values with spin–orbit coupling rest on a further run, with no atom moved and the spins started along c. All the others leave it out."], "caution": "Some of these results are doubtful; see the notes after them.", "structure": {"cell": {"a": 3.23, "c": 15.382}, "sites": [["Hf", "1a", 0, 0, 0], ["Hf", "2g", 0, 0, 0.2439], ["Hf", "2h", 0.5, 0.5, 0.3771], ["Au", "1b", 0, 0, 0.5], ["Au", "2h", 0.5, 0.5, 0.1248]], "relaxed_in": "r²SCAN", "starting_structure": "a calculated one from the Alexandria database"}, "values": {"magnetic_order": "antiferromagnetic", "kind_of_order_is_decided_in_this_method": false, "net_moment_μB_per_formula_unit": 0.0, "site_moments_μB": {"Hf1": [0.39, -0.39], "Au2": [0.04, -0.04]}, "with_spin_orbit": {"sizes_of_spin_moments_μB": {"Hf": 0.0}}, "without_it_on_the_same_k_points": {"sizes_of_spin_moments_μB": {"Hf": {"from": 0.01, "to": 0.45}}}, "list_of_orders": [{"order": "the ground state's order (spins opposed in none of the Hf1–Hf1 pairs at 3.23 Å and all at 15.38 Å)", "energy_meV_per_magnetic_atom": -3.0}, {"order": "parallel spins", "energy_meV_per_magnetic_atom": 0}, {"order": "spins opposed in half of the Hf1–Hf1 pairs at 3.23 Å and none at 15.38 Å (0.2 μB on Hf)", "energy_meV_per_magnetic_atom": 7.8}, {"order": "no moments", "energy_meV_per_magnetic_atom": 15.6}]}, "ground_state": {"method": "r²SCAN", "program": "dft", "energy_above_hull_meV_per_atom": 47}, "notes_on_the_results": {"notes": ["By their coarse meshes of k-points, the list's energies can be several meV off.", "The magnetic order is undecided, since the lowest states are too close to rank with confidence. One of them has a net moment of 0.8 μB per formula unit, and the values are for another. Spins are parallel out to 14.45 Å, and opposed in all of the Hf1–Hf1 pairs at 15.38 Å and in all at 15.72 Å. The spins form alternating (001) layers, 15.4 Å apart. DFT often gives a metal weak moments that the real one lacks, so this one's may not be real.", "This is the lowest state found from eight collinear starts. The list's distances and energies, per magnetic atom, are from rougher runs with fewer k-points, on the structure relaxed from parallel spins. With the full k-points, and relaxed only where that promised a gain, this state lies 0.3 meV per magnetic atom below parallel spins. Relaxing this order promised next to no gain, so its structure is the one to which the parallel start relaxed. The atoms that count as magnetic here are 1/5 of the Hf.", "The moments vanish in a run with spin–orbit coupling, so the magnetic order that is given may exist only without it."]}}